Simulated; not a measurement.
{"formula": "BaGd2CuO5", "space_group": "Pnma", "property": "magnetic ground state among collinear orders", "method": {"name": "r²SCAN+U (U = 3 eV on Cu)", "program": "dft", "known_error": "It can choose the wrong order, or give one to a crystal that really has none, and on three antiferromagnets of divalent Cu in our tests, r²SCAN with a U made the strongest coupling 1.3 to 1.9 times the measured one. Its competing phases and elements may have used any of our builds. Put on one zero, their energies agreed within 0.13 meV per atom in nine of ten, but about one magnetic run in fifty ended in another state."}, "notes": ["The moments are spins alone, and a site's is that within a sphere whose radius is about 0.4 of its atom's shortest bond.", "A label such as Gd1 counts that element's sites, in the structure's order.", "In our tests on ten oxides and oxychlorides of divalent Cu, the gap in r²SCAN with a U missed measured ones by 0.4 eV on average, and was from 1.0 too narrow to 0.4 too wide."], "caution": "Some of these results are doubtful; see the notes after them.", "structure": {"cell": {"a": 12.294, "b": 5.725, "c": 7.236}, "sites": [["Ba", "4c", 0.0945, 0.25, 0.0692], ["Gd", "4c", 0.2117, 0.25, 0.6145], ["Gd", "4c", 0.426, 0.25, 0.8953], ["Cu", "4c", 0.34, 0.25, 0.2854], ["O", "4c", 0.401, 0.25, 0.5781], ["O", "8d", 0.0673, 0.5095, 0.6672], ["O", "8d", 0.2278, 0.0068, 0.3524]], "relaxed_in": "r²SCAN+U (U = 3 eV on Cu)", "starting_structure": "a calculated one from the Materials Project"}, "values": {"magnetic_order": "antiferromagnetic", "kind_of_order_is_decided_in_this_method": true, "net_moment_μB_per_formula_unit": 0.0, "site_moments_μB": {"Gd1": [6.87, -6.87], "Gd2": [6.86, -6.86], "Cu": [0.65, -0.65], "O2": [0.09, -0.09], "O3": [0.09, -0.09]}, "list_of_orders": [{"order": "the ground state's order (spins opposed in none of the Cu–Cu pairs at 5.12 Å, none at 5.73 Å, all at 5.77 Å, all of the Gd1–Gd2 pairs at 3.33 Å and all of the Gd2–Gd2 pairs at 3.71 Å)", "energy_meV_per_magnetic_atom": -7.1}, {"order": "spins opposed in none of the Cu–Cu pairs at 5.12 Å, none at 5.73 Å, all at 5.77 Å, half of the Gd1–Gd2 pairs at 3.33 Å and all of the Gd2–Gd2 pairs at 3.71 Å", "energy_meV_per_magnetic_atom": -6.9}, {"order": "spins opposed in none of the Cu–Cu pairs at 5.12 Å, none at 5.73 Å, all at 5.77 Å, none of the Gd1–Gd2 pairs at 3.33 Å and all of the Gd2–Gd2 pairs at 3.71 Å", "energy_meV_per_magnetic_atom": -6.6}, {"order": "spins opposed in all of the Cu–Cu pairs at 5.12 Å, none at 5.73 Å, all at 5.77 Å, all of the Gd1–Gd2 pairs at 3.33 Å and all of the Gd2–Gd2 pairs at 3.71 Å", "energy_meV_per_magnetic_atom": -5.6}, {"order": "Cu opposed to Gd", "energy_meV_per_magnetic_atom": -2.8}, {"order": "parallel spins", "energy_meV_per_magnetic_atom": 0}]}, "ground_state": {"method": "r²SCAN+U", "program": "dft", "energy_above_hull_meV_per_atom": 0}, "notes_on_the_results": {"notes": ["By their coarse meshes of k-points, the list's energies can be several meV off.", "Cu spins are parallel out to 5.73 Å, and opposed in all of the Cu–Cu pairs at 5.77 Å and in all at 6.17 Å. Gd spins are opposed in all of the Gd1–Gd2 pairs at 3.33 Å and in none at 3.51 Å.", "This is the lowest state found from 60 collinear starts. The list's distances and energies, per Gd or Cu atom, are from rougher runs with fewer k-points, on the structure relaxed from parallel spins. With the full k-points, and relaxed only where that promised a gain, this state lies 7.1 meV per Gd or Cu atom below parallel spins. Relaxing this order promised next to no gain, so its structure is the one to which the parallel start relaxed. In rougher runs, whose k-points may differ, another magnetic order lies only 1.2 meV per Gd or Cu atom above the one that is given, and has a gap in r²SCAN+U that is about 0.5 eV narrower. The list leaves out further states, from −6.5 up.", "The electrons with a U may settle in several states, and this is the lowest that a search found in this cell."]}}